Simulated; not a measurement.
{"formula": "Sr3Sb2O", "space_group": "Cmcm", "property": "electric field gradients and quadrupole couplings", "method": {"name": "r²SCAN+rVV10", "program": "dft", "known_error": "In our tests on 74 crystals, 83 quadrupole couplings of various elements lay typically 10% from the measured ones, and within 25% four times in five, though small ones can be far off."}, "notes": ["The gradients are for atoms at rest. Vzz is the tensor's principal value of largest size. A coupling is the size of eQVzz/h, for the isotope's tabulated quadrupole moment Q (Stone, IAEA, INDC(NDS)-0833, 2021). A site's number counts its element's sites in the structure's order.", "Spin–orbit coupling is left out, which can move the gradients at and beside Sb. In our tests it moved some heavy elements' by next to nothing, and Bi's in Bi₂Se₃ by over half."], "caution": "Some of these results are doubtful; see the notes after them.", "structure": {"cell": {"a": 3.822, "b": 25.279, "c": 7.269}, "sites": [["Sr", "4c", 0, 0.2062, 0.25], ["Sr", "8f", 0, 0.4069, 0.0012], ["Sb", "4c", 0, 0.0021, 0.25], ["Sb", "4c", 0, 0.82, 0.25], ["O", "4c", 0, 0.6487, 0.25]], "relaxed_in": "r²SCAN+rVV10", "starting_structure": "a calculated one from the Alexandria database"}, "values": {"sites": {"Sr1": {"Vzz_1e21_V_per_m2": 9.97, "asymmetry": 0.51, "isotope": "87Sr", "quadrupole_coupling_size_MHz": 73.6, "highest_NQR_line_MHz": 12.0}, "Sr2": {"Vzz_1e21_V_per_m2": -8.67, "asymmetry": 0.61, "isotope": "87Sr", "quadrupole_coupling_size_MHz": 63.9, "highest_NQR_line_MHz": 10.3}, "Sb1": {"Vzz_1e21_V_per_m2": -38.5, "asymmetry": 0.25, "Vzz_axis": "along b", "isotope": "121Sb", "quadrupole_coupling_size_MHz": 505, "highest_NQR_line_MHz": 150}, "Sb2": {"Vzz_1e21_V_per_m2": 41.1, "asymmetry": 0.08, "Vzz_axis": "along a (towards a neighbouring Sb)", "isotope": "121Sb", "quadrupole_coupling_size_MHz": 539, "highest_NQR_line_MHz": 162}, "O": {"Vzz_1e21_V_per_m2": -1.02, "asymmetry": 0.95, "isotope": "17O", "quadrupole_coupling_size_MHz": 0.63, "highest_NQR_line_MHz": 0.168}}}, "ground_state": {"method": "r²SCAN+rVV10", "program": "dft", "energy_above_hull_meV_per_atom": 75, "magnetic_order": "none"}, "notes_on_the_results": {"notes": ["By Löwdin's projections, Sb1's p orbital along the axis of Vzz holds 1.43 electrons, and the two across it 1.08 each on average; Sb2's p orbital along the axis of Vzz holds 1.00 electrons, and the two across it 1.40 each on average. These counts move charge from anions to cations, so they compare only between sites with like neighbours, and to about 0.03 electron. In our tests such counts followed large changes of a gradient, but not always those of about 10%.", "At Sr1, Sr2 and O, a coarser mesh of k-points may change the gradient by up to a quarter, or by 0.04 × 10²¹ V/m² where it is small.", "Where the asymmetry is near 1, Vzz's sign and axis say little.", "The remaining notes are on the crystal's structure and ground state.", "Another structure of this formula, one built by analogy with a form of Ba₃Sb₂O, in space group Pbam, lies 31 meV per atom below the crystal."]}, "run_times": {"this_property": ["r²SCAN+rVV10 single point with electric field gradients, 2 runs (12 atoms): 14 s (320 k-points) and 17 s (560 k-points) on 16 vCPUs (AMD EPYC).", "r²SCAN+rVV10 single point (12 atoms, 320 k-points): 16 s on 16 vCPUs (AMD EPYC).", "Together these used 13 vCPU-minutes."]}}